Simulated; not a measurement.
{"formula": "BaLa2H8", "space_group": "Immm", "property": "band gap", "method": {"name": "HSE06, without phonons or spin–orbit coupling, but for the values that name the coupling", "program": "dft", "known_error": "In our tests on 150 semiconductors to which it gave 1 to 4 eV, HSE06 missed the measured gap by 0.3 eV on average, and was up to about 1 eV too narrow in ionic ones."}, "notes": ["HSE06's band edges were sought on its k-mesh, at points where the ground state's bands lie at or near their edges, and where its own levels pointed to a narrower gap. So a place that symmetry doesn't fix is usually taken from those bands, and is only rough.", "Coordinates of k are in the reciprocal axes of the conventional cell."], "values": {"band_gap_eV": 2.34, "gap_type": "indirect", "valence_top_at": "near k = (0, 0.17, 1)", "conduction_bottom_at": "zone-boundary point k = (0.5, 0, 0.5)", "least_direct_gap_eV": 2.94, "least_direct_gap_at": "near k = (0, 0.29, 0.79)", "band_gap_with_spin_orbit_eV": 2.34}, "structure": {"cell": {"a": 4.014, "b": 5.908, "c": 12.131}, "sites": [["Ba", "2a", 0, 0, 0], ["La", "4i", 0, 0, 0.3192], ["H", "4h", 0, 0.1957, 0.5], ["H", "4j", 0.5, 0, 0.1769], ["H", "8l", 0, 0.2806, 0.1647]], "relaxed_in": "r²SCAN", "starting_structure": "a calculated one from the Alexandria database"}, "ground_state": {"method": "r²SCAN", "program": "dft", "energy_above_hull_meV_per_atom": 7, "band_gap_eV": 1.91, "magnetic_order": "none"}, "notes_on_the_results": {"notes": ["Spin–orbit coupling doesn't change the gap in r²SCAN on this structure, and so is taken not to change HSE06's."]}, "run_times": {"this_property": ["HSE06 single point with band energies (11 atoms, 72 k-points, bands at 4 k-points): 9 s on 16 vCPUs (AMD EPYC).", "r²SCAN+SOC single point with band energies (11 atoms, 64 k-points, with a search for the band edges over many further k-points): 7 s on 16 vCPUs (AMD EPYC).", "Together these used 4.3 vCPU-minutes.", "Of these, the runs added for a study of the band edges with spin–orbit coupling (methods run: r²SCAN+SOC) used 1.9 vCPU-minutes.", "A calculation may also rest on runs that weren't added for it."]}}